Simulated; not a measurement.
{"formula": "K11LiMn4O16", "space_group": "I-42m", "property": "effective masses", "method": {"name": "r²SCAN+U without spin–orbit coupling or phonons, as the bare bands' conductivity masses, averaged over each edge's carriers at 300 K", "program": "The DFT code and BoltzTraP2 26.3.1"}, "notes": ["A carrier's mass is the harmonic mean over directions.", "The distance to the next band is the least at one k-point, among the states within 0.1 eV of the edge.", "The masses are averaged over magnetic domains.", "The moments are held in their order, which a real crystal may have lost at 300 K. Another order, even of nearly the same energy, can halve or double a heavy mass.", "Values are capped at 50 mₑ. A heavier mass is only rough, and the interpolation's noise can make it far too light.", "These masses can depend strongly on the U, and with the same U two codes differed by a quarter in one of our tests. Real carriers in such a crystal may hop as small polarons, which are left out.", "Coordinates of k are in the reciprocal axes of the conventional cell.", "The remaining notes are on the crystal's structure and ground state.", "In our tests on oxides, the gap in r²SCAN with a U missed measured ones by 0.5 eV on average, and was about as often too wide as too narrow.", "r²SCAN+U can choose the wrong magnetic order, or give one to a crystal that really has none."], "caution": "Some of these results are doubtful; see the notes after them.", "structure": {"cell": {"a": 7.876, "c": 17.187}, "sites": [["K", "2a", 0, 0, 0], ["K", "4c", 0, 0.5, 0], ["K", "4d", 0, 0.5, 0.25], ["K", "4e", 0, 0, 0.2123], ["K", "8i", 0.197, 0.197, 0.3776], ["Li", "2b", 0, 0, 0.5], ["Mn", "8i", 0.2415, 0.2415, 0.1254], ["O", "8i", 0.1428, 0.1428, 0.5612], ["O", "8i", 0.21, 0.21, 0.7189], ["O", "16j", 0.0315, 0.2769, 0.1129]], "relaxed_in": "r²SCAN+U (U = 1.7 eV on Mn)", "starting_structure": "a measured one from the Crystallography Open Database"}, "values": {"electron_mass_mₑ": 43, "electron_masses_by_direction_mₑ": {"in the ab plane": "over 50", "along c": 23}, "electron_density_of_states_mass_mₑ": 19, "effective_density_of_conduction_states_at_300_K_per_cm3": 2.1e+21, "conduction_bottom_at": "Γ", "distance_to_the_next_conduction_band_of_its_spin_eV": 0.06, "hole_mass_mₑ": 16, "hole_masses_by_direction_mₑ": {"in the ab plane": 33, "along c": 7.9}, "hole_density_of_states_mass_mₑ": 12, "effective_density_of_valence_states_at_300_K_per_cm3": 1.1e+21, "valence_top_at": "zone-boundary point k = (0, 0, 1)", "distance_to_the_next_valence_band_of_its_spin_eV": 0.01}, "ground_state": {"method": "r²SCAN+U", "program": "dft", "energy_above_hull_meV_per_atom": 7, "magnetic_order": "antiferromagnetic", "kind_of_order_is_decided_in_this_method": false}, "notes_on_the_results": {"notes": ["Electrons, whose edge lies at Γ: 75 mₑ in the ab plane and 23.2 along c, with a harmonic mean of 43.0. Their density-of-states mass, with all bands and valleys, is 18.9 mₑ. At the edge's own wavevector, the next band of its spin lies 0.15 eV higher. Among the states within 0.1 eV of the edge, that vertical distance falls to about 0.06 eV.", "The remaining notes are on the crystal's structure and ground state.", "The magnetic order is undecided, since the lowest states are too close to rank with confidence.", "The gap depends on the order: in r²SCAN+U and on the same k-points, another state, with a net moment of 4.0 μB per formula unit, has a gap that is 0.13 eV narrower."], "on_the_method": {"known_error": "We have no test on magnets or on bands as narrow as its electrons' and holes', whose masses depend strongly on the functional and the U, and whose real carriers often hop as small polarons."}}, "run_times": {"this_property": ["r²SCAN+U single point with band energies, 5 runs (32 atoms, 75 k-points, spin-polarised): from 55 s (bands at 1 k-point) to 6.8 min (bands at 320 k-points) on 16 vCPUs (AMD EPYC), summing to 18 min.", "BoltzTraP2, band interpolation and Boltzmann transport (32 atoms, 20 bands, 267 irreducible k-points): 6 s on 4 vCPUs (AMD EPYC).", "Together these used 4.9 vCPU-hours."]}}